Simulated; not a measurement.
{"formula": "Y3Ni4Si4", "space_group": "Immm", "property": "relaxed structure and formation energy", "method": {"name": "r²SCAN", "program": "dft", "known_error": "On alloys and other crystals with few anions or none in our tests, it missed measured formation enthalpies by 0.05 eV per atom and volumes by 1.5% on average. Its competing phases and elements may have used one too. Put on one zero, their energies agreed within 0.13 meV per atom in nine of ten, but about one magnetic run in fifty ended in another state."}, "notes": ["A learned potential took the relaxation's first steps, and DFT finished it. No distortion of lower symmetry was looked for, except any that an order of spins or orbitals brings, so the crystal may be unstable against one.", "The hull is built from a list of measured and predicted phases of these elements, in the same method. Most of those were relaxed by a learned potential and then loosely by DFT, which in a few left the potential's cell as it was.", "In our tests the cohesive energies of 22 transition metals missed by 0.4 eV per atom on average, and a compound carries its elements' errors in proportion.", "The states at the Fermi level are averaged over about 0.1 eV.", "A label such as Y1 counts that element's sites, in the structure's order.", "The formation energy is relative to hcp Y (ferromagnetic in r²SCAN, unlike the real metal; the moments lower it by about 40 meV per atom), ferromagnetic fcc Ni and diamond Si.", "Our list of phases has no other structure of this formula, so none was compared."], "structure": {"cell": {"a": 3.973, "b": 3.99, "c": 22.926}, "sites": [["Y", "2a", 0, 0, 0], ["Y", "4j", 0.5, 0, 0.3512], ["Ni", "4i", 0, 0, 0.2492], ["Ni", "4j", 0.5, 0, 0.0987], ["Si", "4i", 0, 0, 0.4478], ["Si", "4j", 0.5, 0, 0.1983]], "relaxed_in": "r²SCAN", "before_relaxation": {"source": "a calculated one from the Alexandria database", "space_group": "Immm", "cell": {"a": 3.964, "b": 4.014, "c": 23.156}, "sites": [["Y", "2a", 0, 0, 0], ["Y", "4j", 0.5, 0, 0.3512], ["Ni", "4i", 0, 0, 0.2494], ["Ni", "4j", 0.5, 0, 0.0984], ["Si", "4i", 0, 0, 0.4484], ["Si", "4j", 0.5, 0, 0.1979]]}}, "values": {"formation_energy_eV_per_atom": -0.854, "energy_above_hull_meV_per_atom": 0, "cohesive_energy_eV_per_atom": 5.37, "band_gap_eV": 0.0, "states_at_fermi_level_per_eV_per_atom": 0.61, "unenhanced_sommerfeld_coefficient_mJ_per_K2_per_mol_of_atoms": 1.43, "density_g_per_cm3": 5.61, "volume_Å3_per_atom": 16.52, "magnetic_order": "none", "dimensions_of_bonding": 3, "is_polar": false, "nearest_neighbours_Å": {"Ni–Si": 2.26, "Y–Si": 2.98, "Y–Ni": 3.01}, "neighbours": {"Y1": "4 Ni at 3.01 Å and 8 Si at 3.06 Å", "Y2": "6 Si (2 at 2.98 and 4 at 3.04 Å) and 8 Ni (6 at 3.04 and 2 at 3.07 Å) [1 more Si at 3.50 Å]", "Ni1": "4 Si (2 at 2.30 and 2 at 2.33 Å), 4 Ni at 2.82 Å and 4 Y (2 at 3.04 and 2 at 3.07 Å)", "Ni2": "3 Si (2 at 2.26 and 1 at 2.28 Å) and 6 Y (2 at 3.01 and 4 at 3.04 Å)", "Si1": "2 Ni at 2.26 Å, 1 Si at 2.39 Å and 6 Y (2 at 2.98 and 4 at 3.06 Å)", "Si2": "5 Ni (1 at 2.28, 2 at 2.30 and 2 at 2.33 Å) and 4 Y at 3.04 Å [1 more Y at 3.50 Å]"}, "shortest_distances_of_other_pairs_Å": {"Y–Y": 3.95}, "lowest_mixture_of_other_formulas": [{"formula": "YNiSi", "space_group": "I4_1md", "share_of_atoms": 0.545, "formation_energy_eV_per_atom": -0.839, "structure_is_by_analogy": true}, {"formula": "YNi2Si2", "space_group": "I4/mmm", "share_of_atoms": 0.455, "formation_energy_eV_per_atom": -0.873, "structure_is_from": "the Materials Project"}], "energy_above_that_mixture_meV_per_atom": 0}, "notes_on_the_results": {"notes": ["The relaxed crystal is itself among the listed phases, one built by analogy with a form of Ce₃Ni₄Si₄.", "No lower state came from starting with parallel or opposed spins."]}, "run_times": {"relaxation_and_ground_state": ["The learned potential PET-OMat, first guess at the structure, which DFT may not use (11 atoms): 9 s on 4 vCPUs (AMD EPYC).", "r²SCAN single point, 7 runs (11 atoms): from 12 s (200 k-points, light settings) to 28 s (243 k-points, spin-polarised, light settings) on 4 vCPUs (AMD EPYC), summing to 2.4 min.", "r²SCAN single point, 5 runs: from 14 s (11 atoms, 560 k-points) to 35 s (22 atoms, 100 k-points, spin-polarised, light settings) on 16 vCPUs, summing to 2.0 min.", "r²SCAN relaxation (11 atoms, 200 k-points, 5 steps): 8 s on 16 vCPUs (AMD EPYC).", "r²SCAN single point with band energies (11 atoms, 240 k-points, bands at 206 k-points): 14 s on 16 vCPUs (AMD EPYC).", "Together these used 47 vCPU-minutes."]}}